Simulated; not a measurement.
{"formula": "Ra2B2O5", "space_group": "P-1", "property": "spin–orbit splittings at the band edges", "method": {"name": "r²SCAN with spin–orbit coupling", "program": "dft", "known_error": "In our tests on 11 semiconductors with no atom heavier than tellurium, r²SCAN's split-off energies were typically 5% under the measured ones (in Carrier and Wei, arXiv:cond-mat/0403409), while its gaps are usually too narrow, and its spin splittings have had only one test against measurement (Sakano et al., arXiv:1205.3005)."}, "notes": ["The bands, and so the gap, were made self-consistent with spin–orbit coupling, with no atom moved.", "The crystal has an inversion, which with time reversal keeps every level twofold, so no band's spins are split.", "Coordinates of k are in the reciprocal axes of the conventional cell.", "The remaining notes are on the crystal's structure and ground state.", "Nearly all the compounds of Ra from which the hull is built are copies of like elements' compounds, so a missing competing phase is likelier than usual.", "The gap in r²SCAN is typically 20 to 30% too narrow, by our tests."], "structure": {"cell": {"a": 4.553, "b": 6.473, "c": 10.43, "alpha": 78.38, "beta": 88.46, "gamma": 86.89}, "sites": [["Ra", "2i", 0.22, 0.1871, 0.0707], ["Ra", "2i", 0.259, 0.7193, 0.5838], ["B", "2i", 0.3083, 0.6197, 0.2094], ["B", "2i", 0.332, 0.1421, 0.6899], ["O", "2i", 0.2015, 0.4258, 0.2546], ["O", "2i", 0.223, 0.1541, 0.5679], ["O", "2i", 0.2827, 0.7317, 0.0855], ["O", "2i", 0.2838, 0.9843, 0.7936], ["O", "2i", 0.472, 0.6936, 0.3055]], "relaxed_in": "r²SCAN", "starting_structure": "a guess, made by putting other elements into another crystal's structure, with its cell estimated from like compounds, by learned potentials and a fit to DFT's volumes"}, "values": {"r²SCAN_gap_without_the_coupling_eV": 4.01, "r²SCAN_gap_with_the_coupling_eV": 4.0, "valence_top_at": "zone-boundary point k = (0, 0.5, 0)", "conduction_bottom_at": "Γ", "valence_spin_splitting_meV": 0, "valence_spin_splitting_coefficient_α_eV_Å": 0, "conduction_spin_splitting_meV": 0, "conduction_spin_splitting_coefficient_α_eV_Å": 0}, "ground_state": {"method": "r²SCAN", "program": "dft", "energy_above_hull_meV_per_atom": 0, "magnetic_order": "none"}, "notes_on_the_results": {"notes": ["Without the coupling, neither edge is a threefold level that lies clear of the other bands, so no split-off energy is given."]}, "run_times": {"this_property": ["r²SCAN+SOC single point with band energies (18 atoms, 32 k-points, with a search for the band edges over many further k-points): 10 min on 16 vCPUs (Intel Xeon)."]}}